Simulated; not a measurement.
{"formula": "Ca6Rh2Pd", "space_group": "Immm", "property": "electric field gradients and quadrupole couplings", "method": {"name": "r²SCAN", "program": "our DFT code", "known_error": "These runs use our DFT code's usual PAW data, as the ground state did."}, "notes": ["The gradients are for atoms at rest. Vzz is the tensor's principal value of largest size. A coupling is the size of eQVzz/h, for the isotope's tabulated quadrupole moment Q (Stone, IAEA, INDC(NDS)-0833, 2021). A site's number counts its element's sites in the structure's order.", "The gradients are those of the magnetic state, whose order, uneven filling of the orbitals or slight distortion can give a site a gradient or an asymmetry that the structure's symmetry forbids. Where it makes a site's atoms differ, the largest is given. An NQR line leaves out the hyperfine field of that order, which would split it."], "caution": "Some of these results are doubtful; see the notes after them.", "structure": {"cell": {"a": 9.515, "b": 9.589, "c": 10.567}, "sites": [["Ca", "8l", 0, 0.3087, 0.2455], ["Ca", "8m", 0.1773, 0, 0.1592], ["Ca", "8n", 0.2804, 0.3251, 0], ["Rh", "4g", 0, 0.1882, 0], ["Rh", "4i", 0, 0, 0.3758], ["Pd", "2b", 0, 0.5, 0.5], ["Pd", "2d", 0.5, 0, 0.5]], "relaxed_in": "r²SCAN", "starting_structure": "a calculated one from the Alexandria database"}, "values": {"sites": {"Ca1": {"Vzz_1e21_V_per_m2": 2.96, "asymmetry": 0.47, "Vzz_axis": "along a", "isotope": "43Ca", "quadrupole_coupling_size_MHz": 2.92, "highest_NQR_line_MHz": 0.611}, "Ca2": {"Vzz_1e21_V_per_m2": 1.16, "asymmetry": 0.32, "Vzz_axis": "along b", "isotope": "43Ca", "quadrupole_coupling_size_MHz": 1.15, "highest_NQR_line_MHz": 0.243}, "Ca3": {"Vzz_1e21_V_per_m2": -3.74, "asymmetry": 0.0, "Vzz_axis": "towards a neighbouring Rh", "isotope": "43Ca", "quadrupole_coupling_size_MHz": 3.69, "highest_NQR_line_MHz": 0.791}, "Rh1": {"Vzz_1e21_V_per_m2": -8.94, "asymmetry": 0.08}, "Rh2": {"Vzz_1e21_V_per_m2": 2.18, "asymmetry": 0.98}, "Pd1": {"Vzz_1e21_V_per_m2": -3.36, "asymmetry": 0.93, "isotope": "105Pd", "quadrupole_coupling_size_MHz": 53.7, "highest_NQR_line_MHz": 14.4}, "Pd2": {"Vzz_1e21_V_per_m2": -12.1, "asymmetry": 0.2, "isotope": "105Pd", "quadrupole_coupling_size_MHz": 193, "highest_NQR_line_MHz": 57.4}}}, "ground_state": {"method": "r²SCAN", "program": "our DFT code", "energy_above_hull_meV_per_atom": 50, "magnetic_order": "ferromagnetic"}, "notes_on_the_results": {"notes": ["The gradient at Pd1 and Pd2 is what is left of large parts that cancel. In our repeats of gradients over 0.3 × 10²¹ V/m² that passed our other checks, our DFT code's and VASP's sizes differed by over a quarter at 3 of 36 sites of Pd.", "At Rh1, Rh2, Pd1 and Pd2, a coarser mesh of k-points may change the gradient by up to a quarter, or by 0.04 × 10²¹ V/m² where it is small.", "Where the asymmetry is near 1, Vzz's sign and axis say little.", "The remaining notes are on the crystal's structure and ground state.", "DFT often gives a metal weak moments that the real one lacks, so this one's may not be real."]}, "run_times": {"this_property": ["Our DFT code, r²SCAN single point with electric field gradients (18 atoms, 384 k-points, spin-polarised): 3.6 min on 16 vCPUs (Intel Xeon).", "Our DFT code, r²SCAN single point with electric field gradients on a coarser k-mesh as a check (18 atoms, 192 k-points, spin-polarised): 76 s on 16 vCPUs (Intel Xeon).", "Together these used 78 vCPU-minutes."]}}